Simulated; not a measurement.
{"reaction": "Al(allyl)Me2 → AlMe2 + allyl", "what": "Loss of allyl from (allyl)dimethylaluminium as a radical, in the gas", "ligands": {"allyl": "allyl", "Me": "methyl"}, "about": "Each species is calculated as one uncharged molecule in vacuum, in its lowest form found, whatever its form in a real solid, liquid or vapour. Molecules are chosen to fill series, and some have never been made.", "series": ["Loss of allyl from M(allyl)Me2 as a radical, in the gas", "Loss of X from AlMe2X as a radical, in the gas", "Loss of allyl from Al(allyl)Z2 as a radical, in the gas"], "method": {"program": "The DFT code, in Gaussian basis sets, with all electrons and scalar relativity (X2C).", "structures": "Shapes, conformers and spins were searched with the learned potential OrbMol-v2. The lowest few of each spin were then relaxed in PBE0-D3(BJ), which also gave the harmonic vibrations. That used x2c-TZVPPall on C and H, and the energies' basis on other atoms.", "energies": "Single points on those structures, each with a search for lower electronic states, in x2c-TZVPPall (quadruple zeta from K on) with added diffuse functions, and with no counterpoise correction. Open shells are unrestricted, and so is a singlet where that lowers it. Each species has the spin that is lowest in ωB97M-V, which is the main method. ωB97M(2) is a double hybrid.", "CCSD(T)": "On restricted Hartree–Fock orbitals, in x2c-TZVPPall, plus MP2's change on going to x2c-QZVPPall with added diffuse functions. Hf to Hg instead have cc-pwCVTZ-PP and cc-pwCVQZ-PP, with core potentials. The valence is correlated, with any shells just under it, and the rest is frozen. It isn't extrapolated to a complete basis. Where CCSD(T)'s reference wasn't Hartree–Fock's lowest determinant, both runs of MP2 kept that reference, by maximum overlap. ", "thermal_terms": "An ideal gas at 1 bar, of rigid rotors with PBE0-D3(BJ)'s unscaled harmonic vibrations. The entropy of modes under about 100 cm⁻¹ is damped by Grimme's formula. Only one conformer counts, so entropies and free energies of floppy molecules are rough. All the methods share these terms, and the spin–orbit shift.", "charges_and_bond_orders": "Intrinsic charges and spin populations come from the DFT code's own form of intrinsic atomic orbitals, and bond orders are Wiberg–Mayer indices in similar orbitals.", "spin_orbit_coupling": "Only degenerate radicals' first-order lowering is counted, from their PBE0 orbitals, or for a free atom from the DFT code's built-in PBE atom."}, "check_against_measurements": "This reaction counts as unchecked, as the check had too few cases like it. On 36 measured main-group bond enthalpies (nearly all to H, halogens or alkyls, and none of them to Ga or In), ωB97M-V is off by a mean of 10 kJ/mol (3.1%), and passes the marks that were set beforehand.", "check_of_the_search": "Of 139 random reactions that were searched again, with 2.5 times the effort and other random starts, 0 of 263 species and 2 of 32 saddles came out over 4 kJ/mol lower. The largest fall in a barrier was 41 kJ/mol (13%). The reaction enthalpies moved by a mean of 0.1 kJ/mol (0.04%). That leaves out 1 whose repeat hadn't ended.", "doubts": ["Some of these results are doubtful; see the notes after them."], "products_less_reactants": {"enthalpy_at_298_K_kJ_per_mol": {"ωB97M-V": 298.2, "PBE0-D3(BJ)": 275.4, "r²SCAN-D4": 265.5, "ωB97M(2)": 293.5, "CCSD(T)": 285.5}, "agreement": "The 5 values agree on its sign. They span 33 kJ/mol, or 11% of ωB97M-V's.", "its_parts_kJ_per_mol": {"ωB97M-V electronic energy": 309.9, "spin–orbit shift": 0.0, "PBE0-D3(BJ) zero-point energy": -14.4, "heating to 298 K": 2.7}, "PBE0-D3(BJ)_entropy_at_298_K_J_per_mol_K": 172, "ωB97M-V_Gibbs_energy_at_1_bar_kJ_per_mol": {"298 K": 247, "500 K": 212, "700 K": 178}, "D3(BJ)_dispersion's_part_of_PBE0's_value_kJ_per_mol": 10.3}, "the_broken_bond_in_PBE0-D3(BJ)": {"ligand": "allyl", "binds": "by 3 of its 3 possible donor atoms", "distances_Å": {"Al–C": [2.039, 2.212, 2.472]}, "sum_of_those_bonds'_orders": 1.02, "ligand's_intrinsic_charge_e": -0.34, "ligand's_Bader_charge_e": -0.78, "electronic_energy_to_part_the_unrelaxed_fragments_kJ_per_mol": 325, "their_relaxation_afterwards_kJ_per_mol": {"the rest": -2, "the ligand": -37}}, "ceilings_on_the_rate": {"method": "A rough ceiling, as no path was searched: the equilibrium constant, times the rate at which the two products would rejoin if every collision of hard spheres 5 Å across did so, and at most kT/h. A barrier to rejoining, a change of spin or the need to line up makes the real rate lower, perhaps by powers of ten. It's the forward rate alone, in the high-pressure limit, so a small molecule at a reactor's pressure can be far slower, and a surface far faster. The rates aren't checked against measurements, and an error of 10 kJ/mol changes one 8-fold at 300 °C. The methods share their entropies, whose error can be tenfold too, and isn't in the spread.", "200 °C": {"log10_of_the_rate_per_s": {"ωB97M-V": -14.0, "PBE0-D3(BJ)": -11.5, "r²SCAN-D4": -10.4, "ωB97M(2)": -13.5, "CCSD(T)": -12.6}, "spread_across_methods_in_powers_of_ten": 3.6, "in_ωB97M-V": {"set_by": "the products' parting", "ΔH_kJ_per_mol": 297, "log10_of_the_prefactor_of_exp(−ΔH/RT)_per_s": 18.8}}, "300 °C": {"log10_of_the_rate_per_s": {"ωB97M-V": -8.3, "PBE0-D3(BJ)": -6.2, "r²SCAN-D4": -5.3, "ωB97M(2)": -7.9, "CCSD(T)": -7.2}, "spread_across_methods_in_powers_of_ten": 3.0, "in_ωB97M-V": {"set_by": "the products' parting", "ΔH_kJ_per_mol": 296, "log10_of_the_prefactor_of_exp(−ΔH/RT)_per_s": 18.7}}, "400 °C": {"log10_of_the_rate_per_s": {"ωB97M-V": -4.3, "PBE0-D3(BJ)": -2.6, "r²SCAN-D4": -1.8, "ωB97M(2)": -4.0, "CCSD(T)": -3.3}, "spread_across_methods_in_powers_of_ten": 2.5, "in_ωB97M-V": {"set_by": "the products' parting", "ΔH_kJ_per_mol": 295, "log10_of_the_prefactor_of_exp(−ΔH/RT)_per_s": 18.6}}}, "species": [{"species": "Al(allyl)Me2", "name": "(allyl)dimethylaluminium", "formula": "C5H11Al", "spin": "singlet", "starts_relaxed": {"by the learned potential": 32, "by DFT, until clearly higher": 1}, "in_PBE0-D3(BJ)": {"bonds_to_the_centre": [{"ligand": "allyl", "count": 1, "binds": "by 3 of its 3 possible donor atoms", "distances_Å": {"Al–C": [2.039, 2.212, 2.472]}, "sum_of_those_bonds'_orders": 1.02, "ligand's_intrinsic_charge_e": -0.34}, {"ligand": "Me", "count": 2, "distances_Å": {"Al–C": 1.956}, "bond_order": 0.84, "relaxed_force_constant_N_per_m": 228, "ligand's_intrinsic_charge_e": -0.39}], "angles_degrees": {"C–Al–C": [124], "C–Al–allyl": [114, 118]}, "centre's_charge_e": {"intrinsic": 1.1, "Bader": 2.29}, "dipole_moment_D": 0.71, "highest_filled_level_eV": -6.56, "orbital_gap_eV": 5.97, "zero_point_energy_kJ_per_mol": 370.7, "entropy_at_298_K_J_per_mol_K": 398, "strongest_harmonic_infrared_bands_[cm⁻¹,km/mol]": [[736, 100], [768, 71], [846, 69], [900, 145], [1220, 68]], "atoms_Å": "Al 0.000 0.000 0.000; C 1.047 -0.429 2.198; C 0.976 0.868 1.785; C -0.217 1.540 1.319; H 0.163 -0.973 2.513; H 2.004 -0.902 2.367; H 1.922 1.350 1.544; H -0.101 2.582 1.050; H -1.134 1.328 1.867; C 1.249 0.149 -1.499; H 2.036 0.884 -1.319; H 0.723 0.455 -2.409; H 1.732 -0.807 -1.721; C -1.418 -1.348 0.101; H -1.961 -1.323 1.048; H -2.149 -1.179 -0.697; H -1.026 -2.359 -0.035"}}, {"species": "AlMe2", "name": "dimethylaluminium", "formula": "C2H6Al", "spin": "doublet", "⟨S²⟩_in_ωB97M-V": 0.751, "starts_relaxed": {"by the learned potential": 16, "by DFT, until clearly higher": 1}, "in_PBE0-D3(BJ)": {"bonds_to_the_centre": [{"ligand": "Me", "count": 2, "distances_Å": {"Al–C": 1.969}, "bond_order": 0.87, "relaxed_force_constant_N_per_m": 207, "ligand's_intrinsic_charge_e": -0.38}], "angles_degrees": {"C–Al–C": [118]}, "centre's_charge_e": {"intrinsic": 0.76, "Bader": 1.49}, "centre's_intrinsic_spin_population": 0.82, "dipole_moment_D": 0.43, "highest_filled_level_eV": -4.98, "orbital_gap_eV": 3.22, "zero_point_energy_kJ_per_mol": 182.5, "entropy_at_298_K_J_per_mol_K": 312, "strongest_harmonic_infrared_bands_[cm⁻¹,km/mol]": [[672, 60], [738, 74], [1185, 15], [3021, 20], [3096, 20]], "atoms_Å": "Al 0.000 0.000 0.000; C 1.318 0.238 1.444; H 0.907 0.658 2.362; H 1.767 -0.732 1.685; H 2.128 0.891 1.100; C 0.656 -0.666 -1.733; H 1.182 -1.616 -1.586; H -0.125 -0.820 -2.479; H 1.383 0.043 -2.143"}}, {"species": "allyl", "name": "allyl radical", "formula": "C3H5", "smiles": "[CH2]C=C", "spin": "doublet", "⟨S²⟩_in_ωB97M-V": 0.783}], "notes_on_the_results": {"doubts": ["The DFT code warned of allyl in CCSD(T) (reference not lowest), so that method's value is less sure."]}, "run_times": ["search over shapes, conformers and spins, with the learned potential OrbMol-v2, 3 runs (8 to 17 atoms): 24 to 117 s each on 4 vCPUs (AMD EPYC).", "PBE0-D3(BJ) relaxations and vibrations, in the DFT code (17 atoms): 114 s on 8 vCPUs (AMD EPYC).", "single points in four functionals, with PBE0's charges and bond orders, in the DFT code (17 atoms): 95 s on 8 vCPUs (AMD EPYC).", "PBE0-D3(BJ) relaxations and vibrations, in the DFT code, 2 runs (8 to 9 atoms): 30 to 36 s each on 4 vCPUs (AMD EPYC).", "single points in four functionals, with PBE0's charges and bond orders, in the DFT code, 2 runs (8 to 9 atoms): 14 to 47 s each on 4 vCPUs (AMD EPYC).", "CCSD(T) in a triple-zeta basis, and MP2 in a quadruple-zeta one, in the DFT code (17 atoms): 119 s on 16 vCPUs (AMD EPYC).", "CCSD(T) in a triple-zeta basis, and MP2 in a quadruple-zeta one, in the DFT code, 3 runs (8 to 9 atoms): 18 to 34 s each on 8 vCPUs (AMD EPYC).", "PBE0-D3(BJ) single points of the two unrelaxed fragments, in the DFT code (9 atoms): 7 s on 4 vCPUs (AMD EPYC)."]}